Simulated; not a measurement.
{"formula": "CdBe2Se3", "space_group": "Fdd2", "property": "point defect", "of": {"defect": "Br on Se's site", "site": ["Se", "16b", 0.0268, 0.4243, 0.6218]}, "method": {"name": "HSE06 supercell at one k-point, with the atoms held where r²SCAN left them after a search in PBEsol, and corrected for its size", "program": "VASP 6.6.1, with our DFT code for the band gap and the permittivities, and pydefect 0.10.1 for the correction"}, "notes": ["Only the nearest neighbours are listed, so longer bonds may be left out.", "The remaining notes are on the crystal's structure and ground state.", "The gap in r²SCAN is typically 20 to 30% too narrow, by our tests."], "caution": "Some of these results are doubtful; see the notes after them.", "values": {"host_band_gap_eV": 3.34, "stable_charges": null, "transition_levels": [{"charges": "+1/-1", "above_valence_band_eV": null, "below_conduction_band_eV": null}]}, "structure": {"cell": {"a": 7.817, "b": 23.376, "c": 10.769}, "sites": [["Cd", "16b", 0.0056, 0.172, 0], ["Be", "8a", 0, 0, 0.0007], ["Be", "8a", 0, 0, 0.4989], ["Be", "16b", 0.0016, 0.1649, 0.4972], ["Se", "16b", 0.0033, 0.2635, 0.1389], ["Se", "16b", 0.0268, 0.4243, 0.6218], ["Se", "16b", 0.0283, 0.082, 0.6102]], "relaxed_in": "r²SCAN", "starting_structure": "a calculated one from the Alexandria database"}, "ground_state": {"method": "r²SCAN", "program": "our DFT code", "energy_above_hull_meV_per_atom": 52, "magnetic_order": "none"}, "notes_on_the_results": {"notes": ["Charges from +1 to −1 were calculated, in a supercell of 72 atoms whose images lie 10.8 Å apart. There, at one mean-value k-point, away from Γ, VASP relaxed 13 defect structures with PBEsol, and then, with r²SCAN, the best at each charge that the defect held. A relaxation stops, often at its first step in the second functional, once it is predicted to gain under 4 meV more in the first or 8 meV in the second, and that gain is counted. One that runs out of steps may have up to 50 meV left. The size correction (after Kumagai and Oba) uses a static permittivity of 8.8 to 9.3 by axis. Of three sites it is on the one that is lowest at a charge of +1, by 0.08 and 0.16 eV in PBEsol. Its other charges were started only there, and on another site its levels may differ.", "VASP then ran HSE06 on four of the defect's structures and on the perfect cell, with the atoms held. Those are the states that were stable in r²SCAN or might become so, and the hybrid hasn't tested any other charge. The valence-band top is the perfect cell's highest level, moved by r²SCAN's step from its k-point to the true top, and the gap of 3.3 eV is HSE06's by our DFT code.", "As the Fermi level rises through the gap, the defect's charge seems to go from +1 to −1. (+1/−1) isn't settled: at a charge of 0, the study in r²SCAN, with self-interaction taken out, traps its electron, and the hybrid binds it less than that study does, and by under 0.6 eV if at all, on a structure from that study. Whatever that state's energy, the charges +1 and −1 cross 2.91 eV above the valence-band top and 0.43 eV below the conduction-band bottom, so the donor level is at least that deep. The charge of −1 may not be stable at all, since the state at a charge of 0 may lie lower.", "Counting from the valence-band top, the study from r²SCAN's energies, in the same gap, has (+1/0) at 2.83 eV; (0/−1) at 2.88 eV. That study's energy at a charge of 0 isn't plain r²SCAN's, whose self-interaction tends to spread a carrier. The trapped electron's energy is taken from its orbital, as calculated in the same structure without that carrier. Not all of that study's levels are settled.", "At a charge of +1, it has 2 Be at 2.34 Å and 2 Cd at 2.83 to 2.89 Å, where Se had 2 Be at 2.21 Å and 2 Cd at 2.61 Å. At a charge of −1, it has 2 Be at 2.19 Å and 2 Cd at 2.89 to 3.10 Å, where Se had 2 Be at 2.21 Å and 2 Cd at 2.61 Å, and lies 0.7 Å off the site, and one Cd atom has moved 0.8 Å off its site.", "With self-interaction taken out, the study in r²SCAN traps an electron 0.51 eV from the conduction-band bottom, at a charge of 0. Methods can differ by half an eV or more on such a carrier, even on one structure.", "These further numbers aren't settled. A state at a charge of 0 isn't counted, since a carrier is bound less than in r²SCAN with its self-interaction taken out. If it is counted, then by HSE06's own states, at +1, 0 and −1, the metastable (+1/0) lies 0.20 eV below the conduction-band bottom.", "HSE06 often makes so wide a gap too narrow, by a few tenths of an eV or, in the widest, by over 2 eV, so levels may lie further from one edge or both than is given, and one just inside the true gap may be missed."], "on_the_method": {"known_error": "Twenty donors' levels were 0.13 eV from measured ones on average, but the eight deeper than 0.1 eV were 0.3 off and the worst 1.2."}}, "run_times": {"this_property": ["Our DFT code, r²SCAN single point (24 atoms, 25 k-points): 26 s on 4 vCPUs (AMD EPYC).", "Our DFT code, HSE06 single point with band energies (24 atoms, 25 k-points, bands at 2 k-points): 4.1 min on 16 vCPUs (AMD EPYC).", "Our DFT code, r²SCAN single point with band energies (24 atoms, 48 k-points, bands at 4 k-points): 36 s on 4 vCPUs (AMD EPYC).", "Our DFT code, r²SCAN DFPT Γ-point phonons, permittivity and Born charges with their ground state (24 atoms, 32 k-points, further k-points of its own for the field's response): 3.4 min on 16 vCPUs (AMD EPYC).", "pydefect, finite-size charge corrections, 20 runs: 2 to 3 s each on 4 vCPUs, summing to 49 s.", "Its runs, timed or not, include those on the perfect crystal, and the semilocal search for the defect's structures."]}}